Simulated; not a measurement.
{"formula": "SnGe3Te4", "space_group": "Pmn2_1", "property": "dielectric response", "method": {"name": "r²SCAN perturbation theory for the field, and r²SCAN+rVV10 finite displacements for the vibrations, at 0 K", "program": "dft", "known_error": "In our tests against measurements, in r²SCAN, electronic permittivities of main-group and closed-shell compounds were typically 4% too high (65 crystals)."}, "notes": ["In our tests on crystals that have gaps under 1.5 eV and no Pb or Bi, the electronic permittivity was up to 40% off.", "The indices and the reflectance, at normal incidence, hold well below the gap and above the vibrations, and the polarisability is by Clausius and Mossotti's relation. A single permittivity is a mean over directions, and the single index and the reflectance follow from the mean electronic permittivity. The principal indices are listed lowest first, and the birefringence is their spread.", "Tensors have x along a and y in the plane of a and b, and a Born tensor is that of the atom at its site's listed position, with a row for each direction of the field. An element's sites are numbered in the structure's order.", "The listed frequencies are harmonic, at Γ and transverse, with each degenerate set given once, and a negative one is imaginary. Stability away from Γ wasn't calculated.", "The values leave out spin–orbit coupling.", "The remaining notes are on the crystal's structure and ground state.", "Without spin–orbit coupling, a narrow gap in r²SCAN+rVV10 of a compound of Sb, Te, Hg or Tl can be too wide as well as too narrow."], "caution": "Some of these results are doubtful; see the notes after them.", "structure": {"cell": {"a": 12.126, "b": 6.128, "c": 6.145}, "sites": [["Sn", "2a", 0, 0.2387, 0], ["Ge", "2a", 0, 0.7777, 0.4872], ["Ge", "4b", 0.2495, 0.2838, 0.4846], ["Te", "2a", 0, 0.2435, 0.5167], ["Te", "2a", 0, 0.7458, 0.033], ["Te", "4b", 0.2435, 0.7411, 0.5326]], "relaxed_in": "r²SCAN+rVV10", "starting_structure": "a calculated one from the Alexandria database"}, "values": {"static_permittivity": null, "electronic_permittivity": 41.5, "ionic_permittivity": null, "refractive_index": 6.44, "principal_refractive_indices": [5.66, 6.175, 7.369], "birefringence": 1.709, "reflectance_below_the_gap": 0.535, "electronic_polarisability_Å3_per_formula_unit": 50.7, "static_permittivity_tensor": null, "electronic_permittivity_tensor": [[54.3, 0, 0], [0, 38.1, 0], [0, 0, 32.0]], "born_charges_e": [{"site": "Sn", "mean": 6.67, "tensor": [[6.71, 0, 0], [0, 7.05, 0.34], [0, 0.26, 6.25]]}, {"site": "Ge1", "mean": 5.53, "tensor": [[7.05, 0, 0], [0, 5.36, 0.87], [0, 0.87, 4.16]]}, {"site": "Ge2", "mean": 5.0, "tensor": [[7.09, -0.12, -0.19], [0.22, 4.13, 0.42], [0.11, 0.7, 3.78]]}, {"site": "Te1", "mean": -6.03, "tensor": [[-7.35, 0, 0], [0, -5.47, -0.63], [0, -0.64, -5.27]]}, {"site": "Te2", "mean": -5.99, "tensor": [[-7.17, 0, 0], [0, -6.25, -0.41], [0, -0.47, -4.55]]}, {"site": "Te3", "mean": -5.09, "tensor": [[-6.71, 0.52, -0.42], [0.2, -4.47, -0.27], [-0.33, -0.23, -4.07]]}], "infrared_active_frequencies_cm-1": [-40, 37, 39, 41, 47, 49, 53, 53, 55, 62, 65, 69, 75, 78, 79, 83, 85, 94, 96, 97, 102, 103, 104, 106, 114, 117, 118, 122, 125, 127, 127, 130, 131, 139, 139], "permittivity_that_each_adds": null, "other_optical_frequencies_cm-1": [-14, 38, 45, 56, 66, 85, 91, 102, 119, 136], "highest_polar_longitudinal_frequency_cm-1": 157}, "ground_state": {"method": "r²SCAN+rVV10", "program": "dft", "energy_above_hull_meV_per_atom": 41, "magnetic_order": "none"}, "notes_on_the_results": {"notes": ["The least direct gap is only 0.57 eV in r²SCAN+rVV10, whose gaps are usually too narrow, so the electronic permittivity and the figures that grow with it may be too large. In our tests r²SCAN's ε∞ was 7% above measurement in GaAs, but 29% in Cu₂O, whose band edge has d states.", "The static permittivity is too unsure to count as a result. A vibration at Γ is imaginary, at 40i cm⁻¹, so in r²SCAN+rVV10 the crystal would distort, unless zero-point motion or heat holds it. The ions' response holds only at a minimum. Moving the atoms along the vibration at 40i cm⁻¹ would lower the space group to Pc. From the electrons and the real vibrations alone, the static permittivity would be 130 along a, 106 along b and 66.3 along c, with a mean of 101. That leaves out a polar vibration that came out imaginary or at zero, so a real crystal's value may be far higher for a field along that vibration's dipole.", "The lowest optical vibration's kinetic energy is 66% Ge and 33% Te, and the highest one's 68% Ge and 31% Te.", "By site, the lowest vibration's kinetic energy is 66% Ge2, 17% Te2 and 15% Te1."]}, "run_times": {"this_property": ["r²SCAN+rVV10 finite-difference Γ-point phonons with their ground state, 2 runs (16 atoms): 7.5 min (100 k-points) and 24 min (392 k-points) on 16 vCPUs (AMD EPYC).", "r²SCAN DFPT permittivity and Born charges with their ground state (16 atoms, 100 k-points, 630-point k-mesh for the density and further k-points of its own for the field's response): 8.0 min on 32 vCPUs (AMD EPYC).", "Together these used 13 vCPU-hours."]}}